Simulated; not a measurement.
{"material": "WC on GaP(110)", "family": "semiconductors under one contact", "design": {"semiconductor": "GaP", "face": "(110)", "contact": "WC"}, "name": "WC on GaP(110)", "semiconductor": "GaP", "semiconductor_face": "(110)", "contact": "WC", "contact_structure": "WC type", "contact_space_group": "P-6m2", "spin": "none, so any magnetic order is left out", "terminating_element": null, "segregated_element": null, "method": "Periodic cells of alternating semiconductor and contact, each with two interfaces and its own orientation of the contact, which takes the strain. The learned potential PET-MAD chose each cell's endings and arrangement. Our DFT code then relaxed all but the semiconductor's middle in r²SCAN (PAW, 480 eV). A barrier joins r²SCAN's Fermi level to the bulk's HSE06 band edges through the electrostatic potential in that middle, with spin–orbit coupling in the valence edge. It and the interface energy are means of the cell's two interfaces. The interface energy is against the bulk semiconductor and the strained contact, whose strain energy is the learned potential's, at the chemical potentials given, which are in the middle of any range that is left free, and against the pure element for any added atoms. That with no reservoir has each cell at the potentials that favour it least, of those that the two crystals allow. A relaxation has settled once its forces are under 0.12 eV/Å and the next step promises under 0.03 eV, or once they are under 0.35 eV/Å and two steps have gained under 0.03 eV.", "check_against_measurements": {"summary": "The calculated electron barriers were compared with 84 published values, for cleanly laid metals and a few silicides on 16 semiconductors, and their difference between two semiconductors under one contact was 0.42 eV off (root mean square), or 0.38 eV without two partly finished cases. Diamond, SiC, GaN and ZnO were then set aside, as their barriers had been 0.6 to 1.2 eV off in separate checks of changing the contact, and on the other eleven it was 0.30 eV off, against 0.58 eV for predicting none, with barriers that were 0.16 eV too low on average, and nearly 0.4 eV on ZnS, ZnTe and CdTe. The difference between two contacts on one III–V crystal was worse than predicting none, and so was that between two nitrides or other such compounds on Si or Ge. On Ge, counting a later comparison, six of the seven contacts that were calculated under 0.35 eV measure 0.49 to 0.60. The ordered alloys, InAs, GaSb, AlSb, AlP, BP, BAs, BeTe, CdSe, the polar faces of CdS, compound contacts on any of these but Si and Ge, hole barriers, interface energies and the effect of changing the face are unchecked.", "properties": {"electron barrier": {"bar": "missed, with an error in a change of 0.42 eV, against a bar of 0.40 and 1.50 for predicting no change, once two partly finished cases are counted", "least_change_taken_as_resolved": "0.45 eV"}}, "failed": {"a barrier's change between two contacts on one III–V crystal": "an error in a change of 0.22 eV, against a bar of 0.40 and 0.17 for predicting no change", "a barrier's change between two nitrides or other such compounds on Si or Ge": "an error in a change of 0.36 eV, against a bar of 0.40 and 0.26 for predicting no change"}}, "notes": ["every interface is clean and at 0 K; the search lets the outer 3 to 4 Å of each crystal mix, which for a reactive metal can take up most or all of the contact, as that may be only 11 Å thick", "the search is short and can miss the lowest arrangement, and the barriers have no image lowering or band bending", "the k-mesh is shifted to leave out the zone's centre, so states at a band's very edge aren't sampled; a negative barrier means that the Fermi level lies in the band, and its size is rough", "VASP supplied the band edges' small steps from the k-mesh to the true extrema, and the spin–orbit shift"], "electron_barrier_eV": 0.81, "hole_barrier_eV": 1.42, "hse06_band_gap_eV": 2.23, "interface_energy_J_per_m2": 2.28, "interface_energy_with_no_reservoir_J_per_m2": 2.65, "values_are": "means over the cells", "cells_without_a_result": 0, "barrier_standard_error_eV": 0.1, "barrier_standard_error_is": "from the 0.14 eV by which such a contact's cells usually scatter", "chemical_potentials_against_the_elements_eV": {"Ga": -0.53, "P": -0.53, "W": -0.23, "C": -0.23}, "cells": [{"contact_face": "(0001)", "contact_strains_percent": [5.3, -1.3], "area_angstrom2": 84.0, "formula": "C44Ga60P63W55", "electron_barrier_eV": 0.78, "hole_barrier_eV": 1.45, "interface_energy_J_per_m2": 2.27, "rough_electron_barriers_at_the_semiconductors_upper_and_lower_faces_from_the_field_in_its_middle_eV": [0.84, 0.72], "k_mesh": [4, 4, 1], "largest_force_eV_per_angstrom": 0.081, "relaxation_settled": true, "thickest_mixed_layer_angstrom": 0.0, "contact_atoms": 99, "contact_atoms_over_3.6_angstrom_from_the_semiconductors": 61, "structure_from_the_learned_potential": {"lattice_angstrom": [[7.707, 0.0, 0.0], [0.0, 10.9, 0.0], [2.565, -0.727, 42.67]], "species": ["W", "W", "W", "W", "W", "W", "W", "W", "W", "W", "W", "C", "C", "C", "C", "C", "C", "C", "C", "C", "C", "C", "W", "W", "W", "W", "W", "W", "W", "W", "W", "W", "W", "P", "P", "P", "P", "P", "Ga", "Ga", "Ga", "Ga", "Ga", "Ga", "Ga", "Ga", "P", "P", "P", "P", "P", "P", "P", "Ga", "P", "Ga", "Ga", "Ga", "Ga", "Ga", "Ga", "Ga", "P", "P", "P", "P", "Ga", "P", "Ga", "P", "Ga", "P", "Ga", "P", "Ga", "P", "Ga", "P", "Ga", "P", "Ga", "P", "Ga", "P", "Ga", "P", "Ga", "P", "Ga", "P", "Ga", "P", "Ga", "P", "Ga", "P", "Ga", "P", "Ga", "P", "Ga", "P", "Ga", "P", "Ga", "P", "Ga", "P", "Ga", "P", "Ga", "P", "Ga", "P", "Ga", "P", "Ga", "P", "Ga", "P", "Ga", "P", "P", "P", "P", "P", "Ga", "Ga", "Ga", "Ga", "Ga", "Ga", "P", "P", "Ga", "Ga", "P", "P", "P", "P", "P", "P", "Ga", "Ga", "Ga", "Ga", "Ga", "Ga", "Ga", "Ga", "P", "P", "P", "P", "P", "P", "W", "W", "W", "W", "W", "W", "W", "W", "W", "W", "W", "C", "C", "C", "C", "C", "C", "C", "C", "C", "C", "C", "W", "W", "W", "W", "W", "W", "W", "W", "W", "W", "W", "C", "C", "C", "C", "C", "C", "C", "C", "C", "C", "C", "W", "W", "W", "W", "W", "W", "W", "W", "W", "W", "W", "C", "C", "C", "C", "C", "C", "C", "C", "C", "C", "C"], "cartesian_positions_angstrom": [[7.258, 5.001, -18.521], [6.559, 2.017, -18.494], [1.666, 3.017, -18.494], [0.96, 10.942, -18.482], [5.152, 6.979, -18.484], [4.455, 4.005, -18.487], [3.055, 8.96, -18.476], [5.859, 9.95, -18.47], [0.25, 7.974, -18.473], [2.355, 5.988, -18.475], [3.765, 1.034, -18.466], [7.717, 3.332, -17.122], [5.598, 5.314, -17.116], [0.708, 6.329, -17.082], [7.013, 0.342, -17.075], [2.134, 1.379, -17.076], [1.399, 9.287, -17.062], [2.825, 4.328, -17.068], [3.488, 7.288, -17.065], [6.31, 8.303, -17.06], [4.934, 2.346, -17.064], [4.221, 10.292, -17.05], [7.27, 4.986, -15.802], [6.651, 2.006, -15.727], [3.04, 8.944, -15.707], [0.983, 10.988, -15.698], [1.634, 3.052, -15.69], [5.138, 6.976, -15.675], [4.518, 4.01, -15.661], [5.856, 9.938, -15.627], [0.316, 7.982, -15.61], [2.278, 5.946, -15.601], [3.749, 1.055, -15.574], [5.787, 5.362, -13.957], [5.111, 2.31, -13.95], [6.244, 8.171, -13.933], [2.062, 7.699, -13.872], [1.952, 1.465, -13.861], [4.145, 10.281, -13.619], [0.67, 4.517, -13.601], [7.43, 10.502, -13.568], [3.407, 4.928, -13.475], [5.636, 2.781, -11.619], [1.986, 8.268, -11.571], [1.896, 2.46, -11.522], [5.907, 8.27, -11.533], [0.028, 3.893, -11.481], [3.947, 9.568, -11.454], [0.08, 9.662, -11.432], [3.667, 4.026, -11.373], [5.805, 6.757, -9.738], [1.902, 6.853, -9.686], [5.783, 1.403, -9.678], [0.035, 5.412, -9.652], [1.969, 1.29, -9.535], [3.806, 5.499, -9.569], [3.914, 10.906, -9.535], [7.709, 10.958, -9.514], [5.795, 8.116, -7.741], [5.788, 2.756, -7.723], [1.912, 8.189, -7.713], [1.953, 2.75, -7.677], [0.02, 4.095, -7.707], [3.865, 4.119, -7.677], [3.881, 9.488, -7.687], [7.682, 9.521, -7.677], [-0.007, 0.006, -5.76], [5.79, 6.803, -5.789], [0.009, 5.453, -5.767], [5.781, 1.375, -5.805], [3.867, -0.006, -5.771], [1.928, 6.818, -5.794], [3.858, 5.466, -5.749], [1.934, 1.353, -5.783], [1.927, 2.725, -3.854], [0.0, 9.538, -3.854], [1.927, 8.175, -3.854], [0.0, 4.088, -3.854], [5.781, 2.725, -3.854], [3.854, 9.538, -3.854], [5.781, 8.175, -3.854], [3.854, 4.088, -3.854], [3.854, 5.45, -1.927], [1.927, 1.362, -1.927], [3.854, 0.0, -1.927], [1.927, 6.812, -1.927], [0.0, 5.45, -1.927], [5.781, 1.362, -1.927], [0.0, 0.0, -1.927], [5.781, 6.812, -1.927], [5.781, 8.175, 0.0], [3.854, 4.088, 0.0], [5.781, 2.725, 0.0], [3.854, 9.538, 0.0], [1.927, 8.175, 0.0], [0.0, 4.088, 0.0], [1.927, 2.725, 0.0], [0.0, 9.538, 0.0], [0.0, 0.0, 1.927], [5.781, 6.812, 1.927], [0.0, 5.45, 1.927], [5.781, 1.362, 1.927], [3.854, 0.0, 1.927], [1.927, 6.812, 1.927], [3.854, 5.45, 1.927], [1.927, 1.362, 1.927], [1.927, 2.725, 3.854], [0.0, 9.538, 3.854], [1.927, 8.175, 3.854], [0.0, 4.088, 3.854], [5.781, 2.725, 3.854], [3.854, 9.538, 3.854], [5.781, 8.175, 3.854], [3.854, 4.088, 3.854], [3.84, 5.455, 5.757], [1.926, 1.335, 5.781], [3.862, 0.003, 5.768], [1.915, 6.831, 5.803], [0.006, 5.435, 5.777], [5.772, 1.372, 5.803], [-0.016, 0.018, 5.753], [5.784, 6.802, 5.782], [3.816, 4.023, 7.642], [0.021, 3.998, 7.679], [3.871, 9.555, 7.71], [7.676, 9.62, 7.712], [1.896, 8.265, 7.688], [5.798, 8.199, 7.678], [5.76, 2.697, 7.763], [1.93, 2.624, 7.745], [3.778, 5.513, 9.408], [0.059, 5.44, 9.5], [5.791, 6.677, 9.481], [1.899, 6.87, 9.575], [7.624, 10.969, 9.668], [3.898, 10.839, 9.684], [1.953, 1.277, 9.765], [5.716, 1.445, 9.819], [7.567, 9.347, 11.363], [3.742, 4.389, 11.4], [0.089, 4.111, 11.43], [3.955, 9.246, 11.483], [5.809, 7.791, 11.492], [2.047, 2.788, 11.562], [1.842, 8.143, 11.572], [5.695, 3.108, 11.609], [3.301, 5.342, 13.537], [4.468, 9.993, 13.588], [7.123, 9.751, 13.582], [0.472, 4.717, 13.622], [5.955, 6.755, 13.868], [1.369, 7.529, 13.926], [7.418, 1.583, 13.954], [2.526, 2.561, 13.978], [1.98, 10.541, 13.991], [5.379, 3.478, 13.998], [4.917, 5.294, 15.62], [0.011, 6.308, 15.622], [6.258, 0.27, 15.685], [2.092, 4.266, 15.675], [5.601, 8.312, 15.688], [4.214, 2.229, 15.686], [1.406, 1.278, 15.688], [0.79, 9.204, 15.7], [7.021, 3.265, 15.694], [2.91, 7.237, 15.73], [3.52, 10.21, 15.849], [6.088, 6.603, 17.08], [0.462, 4.614, 17.077], [3.275, 5.569, 17.082], [5.369, 3.608, 17.086], [6.795, 9.551, 17.099], [1.196, 7.561, 17.099], [2.562, 2.624, 17.102], [7.454, 1.609, 17.106], [4.67, 0.636, 17.145], [3.977, 8.544, 17.147], [1.854, 10.533, 17.159], [0.018, 6.254, 18.49], [4.924, 5.262, 18.489], [2.116, 4.273, 18.497], [7.016, 3.284, 18.503], [5.631, 8.231, 18.516], [6.324, 0.305, 18.52], [4.213, 2.296, 18.513], [0.715, 9.222, 18.524], [2.822, 7.233, 18.52], [1.406, 1.298, 18.525], [3.517, 10.215, 18.559], [7.477, 1.627, 19.933], [4.681, 0.637, 19.945], [1.872, 10.541, 19.955], [0.473, 4.6, 19.916], [5.377, 3.612, 19.922], [2.575, 2.618, 19.928], [1.178, 7.565, 19.934], [6.084, 6.577, 19.923], [3.281, 5.587, 19.921], [6.782, 9.549, 19.939], [3.983, 8.553, 19.949], [7.021, 3.282, 21.342], [4.223, 2.292, 21.346], [1.416, 1.299, 21.349], [0.016, 6.253, 21.343], [4.923, 5.264, 21.344], [2.119, 4.273, 21.336], [0.717, 9.222, 21.359], [5.626, 8.232, 21.357], [2.821, 7.242, 21.355], [6.325, 0.307, 21.358], [3.523, 10.216, 21.363], [7.482, 1.623, 22.767], [4.685, 0.634, 22.772], [1.877, 10.541, 22.774], [0.47, 4.6, 22.749], [5.38, 3.609, 22.764], [2.579, 2.615, 22.751], [1.176, 7.567, 22.773], [6.08, 6.578, 22.77], [3.28, 5.59, 22.764], [6.781, 9.549, 22.778], [3.979, 8.56, 22.776]]}, "structure_relaxed_in_r2scan": {"lattice_angstrom": [[7.707, 0.0, 0.0], [0.0, 10.9, 0.0], [2.536, -0.804, 42.643]], "species": ["W", "W", "W", "W", "W", "W", "W", "W", "W", "W", "W", "C", "C", "C", "C", "C", "C", "C", "C", "C", "C", "C", "W", "W", "W", "W", "W", "W", "W", "W", "W", "W", "W", "P", "P", "P", "P", "P", "Ga", "Ga", "Ga", "Ga", "Ga", "Ga", "Ga", "Ga", "P", "P", "P", "P", "P", "P", "P", "Ga", "P", "Ga", "Ga", "Ga", "Ga", "Ga", "Ga", "Ga", "P", "P", "P", "P", "Ga", "P", "Ga", "P", "Ga", "P", "Ga", "P", "Ga", "P", "Ga", "P", "Ga", "P", "Ga", "P", "Ga", "P", "Ga", "P", "Ga", "P", "Ga", "P", "Ga", "P", "Ga", "P", "Ga", "P", "Ga", "P", "Ga", "P", "Ga", "P", "Ga", "P", "Ga", "P", "Ga", "P", "Ga", "P", "Ga", "P", "Ga", "P", "Ga", "P", "Ga", "P", "Ga", "P", "Ga", "P", "P", "P", "P", "P", "Ga", "Ga", "Ga", "Ga", "Ga", "Ga", "P", "P", "Ga", "Ga", "P", "P", "P", "P", "P", "P", "Ga", "Ga", "Ga", "Ga", "Ga", "Ga", "Ga", "Ga", "P", "P", "P", "P", "P", "P", "W", "W", "W", "W", "W", "W", "W", "W", "W", "W", "W", "C", "C", "C", "C", "C", "C", "C", "C", "C", "C", "C", "W", "W", "W", "W", "W", "W", "W", "W", "W", "W", "W", "C", "C", "C", "C", "C", "C", "C", "C", "C", "C", "C", "W", "W", "W", "W", "W", "W", "W", "W", "W", "W", "W", "C", "C", "C", "C", "C", "C", "C", "C", "C", "C", "C"], "cartesian_positions_angstrom": [[7.318, 5.068, -18.557], [6.618, 2.082, -18.528], [1.715, 3.091, -18.517], [1.015, 11.011, -18.512], [5.21, 7.044, -18.546], [4.516, 4.072, -18.518], [3.104, 9.026, -18.523], [5.907, 10.014, -18.509], [0.312, 8.045, -18.514], [2.409, 6.054, -18.538], [3.818, 1.108, -18.492], [7.755, 3.401, -17.131], [5.672, 5.393, -17.13], [0.762, 6.402, -17.1], [7.053, 0.391, -17.085], [2.184, 1.471, -17.071], [1.45, 9.359, -17.06], [2.882, 4.41, -17.071], [3.547, 7.354, -17.125], [6.365, 8.358, -17.08], [4.989, 2.419, -17.064], [4.253, 10.347, -17.047], [7.344, 5.048, -15.833], [6.704, 2.058, -15.78], [3.095, 8.933, -15.741], [1.017, 11.086, -15.72], [1.668, 3.15, -15.695], [5.22, 7.06, -15.755], [4.574, 4.092, -15.679], [5.892, 9.979, -15.718], [0.382, 8.034, -15.66], [2.408, 6.106, -15.731], [3.836, 1.124, -15.63], [5.774, 5.457, -13.958], [5.198, 2.34, -13.985], [6.234, 8.235, -13.959], [2.077, 7.736, -13.881], [1.996, 1.542, -13.877], [3.891, 10.331, -13.664], [0.539, 4.501, -13.58], [7.62, 10.352, -13.626], [3.273, 4.924, -13.567], [5.6, 2.795, -11.667], [1.977, 8.262, -11.563], [1.898, 2.401, -11.555], [5.893, 8.282, -11.577], [0.01, 3.832, -11.464], [3.921, 9.587, -11.478], [0.078, 9.656, -11.42], [3.617, 4.034, -11.463], [5.772, 6.758, -9.755], [1.877, 6.832, -9.687], [5.736, 1.412, -9.692], [0.0, 5.402, -9.681], [1.95, 1.286, -9.521], [3.778, 5.476, -9.63], [3.886, 10.892, -9.54], [7.673, 10.98, -9.529], [5.774, 8.103, -7.759], [5.764, 2.754, -7.74], [1.887, 8.178, -7.731], [1.932, 2.754, -7.688], [-0.004, 4.097, -7.713], [3.845, 4.123, -7.7], [3.859, 9.476, -7.686], [7.657, 9.523, -7.692], [-0.02, -0.0, -5.775], [5.78, 6.802, -5.787], [-0.004, 5.447, -5.778], [5.768, 1.374, -5.806], [3.853, -0.012, -5.783], [1.914, 6.818, -5.792], [3.846, 5.462, -5.768], [1.921, 1.355, -5.783], [1.927, 2.725, -3.854], [0.0, 9.538, -3.854], [1.927, 8.175, -3.854], [0.0, 4.088, -3.854], [5.781, 2.725, -3.854], [3.854, 9.538, -3.854], [5.781, 8.175, -3.854], [3.854, 4.088, -3.854], [3.854, 5.45, -1.927], [1.927, 1.362, -1.927], [3.854, 0.0, -1.927], [1.927, 6.812, -1.927], [0.0, 5.45, -1.927], [5.781, 1.362, -1.927], [0.0, 0.0, -1.927], [5.781, 6.812, -1.927], [5.781, 8.175, 0.0], [3.854, 4.088, 0.0], [5.781, 2.725, 0.0], [3.854, 9.538, 0.0], [1.927, 8.175, 0.0], [0.0, 4.088, 0.0], [1.927, 2.725, 0.0], [0.0, 9.538, 0.0], [0.0, 0.0, 1.927], [5.781, 6.812, 1.927], [0.0, 5.45, 1.927], [5.781, 1.362, 1.927], [3.854, 0.0, 1.927], [1.927, 6.812, 1.927], [3.854, 5.45, 1.927], [1.927, 1.362, 1.927], [1.927, 2.725, 3.854], [0.0, 9.538, 3.854], [1.927, 8.175, 3.854], [0.0, 4.088, 3.854], [5.781, 2.725, 3.854], [3.854, 9.538, 3.854], [5.781, 8.175, 3.854], [3.854, 4.088, 3.854], [3.834, 5.458, 5.768], [1.924, 1.344, 5.782], [3.86, 0.007, 5.778], [1.91, 6.84, 5.805], [0.002, 5.438, 5.786], [5.767, 1.386, 5.808], [-0.022, 0.026, 5.763], [5.779, 6.809, 5.786], [3.804, 4.046, 7.654], [0.018, 4.01, 7.68], [3.867, 9.569, 7.717], [7.665, 9.64, 7.72], [1.886, 8.286, 7.698], [5.794, 8.21, 7.694], [5.748, 2.718, 7.788], [1.926, 2.629, 7.762], [3.759, 5.547, 9.426], [0.068, 5.446, 9.514], [5.794, 6.679, 9.478], [1.882, 6.91, 9.586], [7.605, 10.98, 9.698], [3.902, 10.846, 9.71], [1.944, 1.281, 9.768], [5.705, 1.476, 9.844], [7.538, 9.357, 11.394], [3.723, 4.421, 11.409], [0.106, 4.127, 11.439], [3.975, 9.243, 11.482], [5.804, 7.75, 11.527], [2.045, 2.765, 11.606], [1.853, 8.207, 11.591], [5.693, 3.158, 11.657], [3.246, 5.403, 13.536], [4.617, 9.99, 13.575], [7.266, 10.048, 13.544], [0.567, 4.902, 13.541], [5.977, 6.775, 13.839], [1.472, 7.508, 13.876], [7.466, 1.58, 13.928], [2.538, 2.473, 13.961], [2.116, 10.535, 13.96], [5.402, 3.478, 13.995], [4.932, 5.312, 15.583], [0.072, 6.324, 15.628], [6.269, 0.273, 15.704], [2.074, 4.228, 15.635], [5.63, 8.31, 15.681], [4.226, 2.217, 15.668], [1.448, 1.238, 15.673], [0.846, 9.202, 15.646], [7.041, 3.24, 15.677], [2.954, 7.225, 15.741], [3.592, 10.2, 15.838], [6.117, 6.598, 17.016], [0.474, 4.603, 17.02], [3.297, 5.551, 17.031], [5.378, 3.588, 17.046], [6.844, 9.541, 17.048], [1.224, 7.559, 17.044], [2.585, 2.611, 17.049], [7.472, 1.589, 17.07], [4.695, 0.641, 17.128], [4.005, 8.533, 17.113], [1.893, 10.52, 17.11], [0.046, 6.247, 18.454], [4.95, 5.256, 18.449], [2.134, 4.26, 18.456], [7.034, 3.266, 18.465], [5.659, 8.229, 18.488], [6.344, 0.292, 18.499], [4.24, 2.29, 18.48], [0.753, 9.212, 18.483], [2.853, 7.218, 18.495], [1.434, 1.286, 18.493], [3.548, 10.206, 18.537], [7.498, 1.615, 19.897], [4.704, 0.634, 19.917], [1.895, 10.531, 19.908], [0.493, 4.588, 19.875], [5.402, 3.604, 19.88], [2.596, 2.612, 19.882], [1.201, 7.558, 19.885], [6.11, 6.57, 19.872], [3.306, 5.574, 19.876], [6.807, 9.54, 19.902], [4.009, 8.543, 19.91], [7.046, 3.271, 21.293], [4.246, 2.284, 21.302], [1.44, 1.288, 21.303], [0.042, 6.241, 21.285], [4.948, 5.252, 21.286], [2.143, 4.261, 21.281], [0.744, 9.213, 21.31], [5.65, 8.223, 21.305], [2.846, 7.231, 21.305], [6.348, 0.297, 21.316], [3.545, 10.206, 21.32], [7.506, 1.615, 22.731], [4.712, 0.634, 22.737], [1.901, 10.529, 22.723], [0.498, 4.586, 22.703], [5.405, 3.597, 22.715], [2.602, 2.602, 22.704], [1.201, 7.56, 22.721], [6.104, 6.567, 22.706], [3.304, 5.582, 22.704], [6.805, 9.544, 22.733], [4.004, 8.55, 22.73]]}}, {"contact_face": "(0001)", "contact_strains_percent": [5.3, -1.3], "area_angstrom2": 84.0, "formula": "C44Ga60P62W55", "electron_barrier_eV": 0.84, "hole_barrier_eV": 1.39, "interface_energy_J_per_m2": 2.29, "rough_electron_barriers_at_the_semiconductors_upper_and_lower_faces_from_the_field_in_its_middle_eV": [0.75, 0.94], "k_mesh": [4, 4, 1], "largest_force_eV_per_angstrom": 0.105, "relaxation_settled": true, "thickest_mixed_layer_angstrom": 0.0, "contact_atoms": 99, "contact_atoms_over_3.6_angstrom_from_the_semiconductors": 63, "structure_from_the_learned_potential": {"lattice_angstrom": [[7.707, 0.0, 0.0], [0.0, 10.9, 0.0], [0.456, 1.911, 42.627]], "species": ["W", "W", "W", "W", "W", "W", "W", "W", "W", "W", "W", "C", "C", "C", "C", "C", "C", "C", "C", "C", "C", "C", "W", "W", "W", "W", "W", "W", "W", "W", "W", "W", "W", "P", "P", "P", "P", "P", "Ga", "Ga", "Ga", "Ga", "Ga", "Ga", "Ga", "Ga", "P", "P", "P", "P", "P", "P", "P", "P", "Ga", "Ga", "Ga", "Ga", "Ga", "Ga", "Ga", "Ga", "P", "P", "P", "P", "Ga", "P", "Ga", "P", "Ga", "P", "Ga", "P", "Ga", "P", "Ga", "P", "Ga", "P", "Ga", "P", "Ga", "P", "Ga", "P", "Ga", "P", "Ga", "P", "Ga", "P", "Ga", "P", "Ga", "P", "Ga", "P", "Ga", "P", "Ga", "P", "Ga", "P", "Ga", "P", "Ga", "P", "Ga", "P", "Ga", "P", "Ga", "P", "Ga", "P", "Ga", "P", "Ga", "P", "Ga", "P", "P", "P", "P", "P", "Ga", "Ga", "Ga", "Ga", "Ga", "Ga", "Ga", "P", "P", "Ga", "P", "P", "P", "P", "P", "P", "Ga", "Ga", "Ga", "Ga", "Ga", "Ga", "Ga", "Ga", "P", "P", "P", "P", "P", "W", "W", "W", "W", "W", "W", "W", "W", "W", "W", "W", "C", "C", "C", "C", "C", "C", "C", "C", "C", "C", "C", "W", "W", "W", "W", "W", "W", "W", "W", "W", "W", "W", "C", "C", "C", "C", "C", "C", "C", "C", "C", "C", "C", "W", "W", "W", "W", "W", "W", "W", "W", "W", "W", "W", "C", "C", "C", "C", "C", "C", "C", "C", "C", "C", "C"], "cartesian_positions_angstrom": [[4.275, 4.516, -18.513], [2.876, 9.468, -18.484], [0.779, 0.553, -18.486], [6.379, 2.535, -18.491], [4.978, 7.496, -18.485], [1.473, 3.526, -18.486], [7.08, 5.513, -18.482], [5.683, 10.466, -18.477], [3.582, 1.536, -18.475], [2.165, 6.497, -18.473], [0.07, 8.48, -18.466], [5.93, 4.202, -17.118], [3.814, 6.18, -17.094], [0.332, 2.219, -17.082], [3.121, 3.175, -17.08], [2.44, 0.232, -17.071], [4.546, 9.165, -17.074], [1.705, 8.127, -17.07], [7.335, 10.144, -17.064], [5.221, 1.212, -17.064], [6.61, 7.183, -17.058], [1.004, 5.184, -17.058], [4.255, 4.508, -15.791], [2.877, 9.444, -15.714], [4.915, 7.517, -15.704], [0.818, 0.604, -15.703], [6.375, 2.511, -15.694], [1.504, 3.498, -15.68], [5.718, 10.495, -15.659], [7.029, 5.522, -15.652], [0.068, 8.512, -15.604], [2.202, 6.409, -15.602], [3.523, 1.524, -15.58], [5.825, 4.181, -14.033], [1.851, 8.126, -13.947], [6.493, 7.277, -13.903], [1.768, 1.91, -13.829], [5.318, 1.335, -13.825], [7.534, 10.389, -13.606], [4.002, 10.177, -13.598], [0.659, 5.062, -13.519], [3.325, 5.092, -13.512], [5.74, 2.813, -11.72], [5.94, 8.073, -11.581], [1.93, 8.32, -11.538], [1.882, 2.6, -11.511], [0.07, 4.053, -11.471], [3.731, 4.057, -11.461], [7.698, 9.629, -11.43], [3.983, 9.453, -11.429], [1.914, 6.836, -9.694], [5.781, 1.456, -9.687], [5.805, 6.742, -9.658], [1.957, 1.284, -9.604], [3.82, 5.462, -9.591], [0.034, 5.415, -9.577], [3.941, 10.914, -9.576], [7.662, 10.974, -9.534], [5.79, 8.149, -7.721], [1.926, 8.192, -7.734], [1.952, 2.714, -7.698], [5.779, 2.752, -7.712], [3.877, 9.52, -7.695], [3.851, 4.104, -7.681], [7.693, 9.534, -7.689], [0.025, 4.07, -7.673], [-0.004, 0.006, -5.763], [5.788, 6.804, -5.79], [0.013, 5.456, -5.762], [5.78, 1.37, -5.797], [3.865, -0.002, -5.767], [1.928, 6.829, -5.802], [3.85, 5.465, -5.758], [1.935, 1.35, -5.784], [1.927, 2.725, -3.854], [0.0, 9.538, -3.854], [1.927, 8.175, -3.854], [0.0, 4.088, -3.854], [5.781, 2.725, -3.854], [3.854, 9.538, -3.854], [5.781, 8.175, -3.854], [3.854, 4.088, -3.854], [3.854, 5.45, -1.927], [1.927, 1.362, -1.927], [3.854, 0.0, -1.927], [1.927, 6.812, -1.927], [0.0, 5.45, -1.927], [5.781, 1.362, -1.927], [0.0, 0.0, -1.927], [5.781, 6.812, -1.927], [5.781, 8.175, 0.0], [3.854, 4.088, 0.0], [5.781, 2.725, 0.0], [3.854, 9.538, 0.0], [1.927, 8.175, 0.0], [0.0, 4.088, 0.0], [1.927, 2.725, 0.0], [0.0, 9.538, 0.0], [0.0, 0.0, 1.927], [5.781, 6.812, 1.927], [0.0, 5.45, 1.927], [5.781, 1.362, 1.927], [3.854, 0.0, 1.927], [1.927, 6.812, 1.927], [3.854, 5.45, 1.927], [1.927, 1.362, 1.927], [1.927, 2.725, 3.854], [0.0, 9.538, 3.854], [1.927, 8.175, 3.854], [0.0, 4.088, 3.854], [5.781, 2.725, 3.854], [3.854, 9.538, 3.854], [5.781, 8.175, 3.854], [3.854, 4.088, 3.854], [3.848, 5.454, 5.76], [1.925, 1.344, 5.784], [3.859, 0.001, 5.765], [1.919, 6.819, 5.797], [-0.001, 5.442, 5.77], [5.773, 1.364, 5.801], [-0.011, 0.01, 5.762], [5.785, 6.806, 5.784], [3.826, 4.037, 7.656], [7.694, 4.024, 7.678], [3.878, 9.535, 7.695], [7.698, 9.593, 7.716], [1.911, 8.235, 7.686], [5.811, 8.184, 7.691], [1.914, 2.675, 7.721], [5.756, 2.686, 7.758], [3.8, 5.492, 9.46], [0.041, 5.424, 9.534], [3.848, 10.874, 9.617], [5.774, 6.714, 9.545], [1.889, 6.823, 9.57], [7.671, 10.94, 9.669], [1.95, 1.321, 9.699], [5.747, 1.387, 9.785], [3.912, 4.294, 11.419], [0.211, 4.02, 11.418], [7.543, 9.377, 11.417], [3.713, 9.367, 11.438], [5.648, 8.016, 11.448], [1.76, 8.04, 11.565], [5.833, 2.966, 11.583], [2.194, 2.698, 11.592], [6.888, 9.904, 13.566], [3.694, 5.15, 13.582], [0.524, 4.658, 13.596], [3.776, 10.034, 13.608], [5.723, 7.498, 13.816], [1.578, 7.274, 13.871], [2.837, 2.073, 13.924], [0.152, 1.166, 13.929], [5.733, 3.084, 13.983], [7.5, 7.45, 15.548], [1.964, 5.486, 15.6], [5.395, 9.343, 15.62], [4.011, 3.435, 15.623], [6.129, 1.424, 15.663], [1.215, 2.471, 15.667], [2.625, 8.451, 15.695], [6.814, 4.434, 15.698], [4.74, 6.428, 15.704], [0.577, 10.394, 15.713], [3.315, 0.464, 15.715], [7.074, 9.064, 17.036], [1.476, 7.092, 17.047], [0.781, 4.144, 17.055], [6.391, 6.112, 17.055], [3.563, 5.106, 17.062], [4.975, 11.035, 17.068], [0.078, 1.141, 17.072], [4.28, 8.082, 17.07], [5.672, 3.109, 17.072], [2.875, 2.14, 17.081], [2.191, 10.079, 17.102], [7.538, 7.417, 18.451], [1.927, 5.438, 18.461], [5.438, 9.393, 18.468], [4.029, 3.452, 18.472], [6.135, 1.465, 18.477], [6.836, 4.444, 18.473], [1.23, 2.469, 18.478], [2.629, 8.406, 18.478], [4.733, 6.426, 18.476], [0.524, 10.388, 18.486], [3.336, 0.483, 18.49], [0.772, 4.119, 19.888], [3.572, 5.109, 19.888], [0.07, 1.144, 19.898], [2.873, 2.138, 19.899], [5.677, 3.125, 19.892], [7.078, 9.072, 19.885], [2.17, 10.061, 19.903], [4.979, 11.052, 19.896], [6.379, 6.1, 19.884], [1.468, 7.092, 19.887], [4.273, 8.082, 19.891], [1.229, 2.463, 21.312], [4.031, 3.453, 21.309], [0.526, 10.39, 21.316], [3.331, 0.48, 21.315], [6.134, 1.472, 21.313], [7.535, 7.418, 21.303], [2.626, 8.408, 21.311], [5.433, 9.399, 21.307], [6.834, 4.444, 21.304], [1.928, 5.436, 21.305], [4.73, 6.426, 21.301], [0.772, 4.12, 22.723], [3.573, 5.107, 22.721], [0.072, 1.148, 22.73], [2.876, 2.135, 22.729], [5.676, 3.129, 22.726], [7.075, 9.076, 22.728], [2.169, 10.064, 22.733], [4.977, 11.055, 22.727], [6.379, 6.1, 22.71], [1.471, 7.092, 22.728], [4.272, 8.086, 22.72]]}, "structure_relaxed_in_r2scan": {"lattice_angstrom": [[7.707, 0.0, 0.0], [0.0, 10.9, 0.0], [0.463, 1.913, 42.611]], "species": ["W", "W", "W", "W", "W", "W", "W", "W", "W", "W", "W", "C", "C", "C", "C", "C", "C", "C", "C", "C", "C", "C", "W", "W", "W", "W", "W", "W", "W", "W", "W", "W", "W", "P", "P", "P", "P", "P", "Ga", "Ga", "Ga", "Ga", "Ga", "Ga", "Ga", "Ga", "P", "P", "P", "P", "P", "P", "P", "P", "Ga", "Ga", "Ga", "Ga", "Ga", "Ga", "Ga", "Ga", "P", "P", "P", "P", "Ga", "P", "Ga", "P", "Ga", "P", "Ga", "P", "Ga", "P", "Ga", "P", "Ga", "P", "Ga", "P", "Ga", "P", "Ga", "P", "Ga", "P", "Ga", "P", "Ga", "P", "Ga", "P", "Ga", "P", "Ga", "P", "Ga", "P", "Ga", "P", "Ga", "P", "Ga", "P", "Ga", "P", "Ga", "P", "Ga", "P", "Ga", "P", "Ga", "P", "Ga", "P", "Ga", "P", "Ga", "P", "P", "P", "P", "P", "Ga", "Ga", "Ga", "Ga", "Ga", "Ga", "Ga", "P", "P", "Ga", "P", "P", "P", "P", "P", "P", "Ga", "Ga", "Ga", "Ga", "Ga", "Ga", "Ga", "Ga", "P", "P", "P", "P", "P", "W", "W", "W", "W", "W", "W", "W", "W", "W", "W", "W", "C", "C", "C", "C", "C", "C", "C", "C", "C", "C", "C", "W", "W", "W", "W", "W", "W", "W", "W", "W", "W", "W", "C", "C", "C", "C", "C", "C", "C", "C", "C", "C", "C", "W", "W", "W", "W", "W", "W", "W", "W", "W", "W", "W", "C", "C", "C", "C", "C", "C", "C", "C", "C", "C", "C"], "cartesian_positions_angstrom": [[4.271, 4.507, -18.519], [2.871, 9.465, -18.488], [0.78, 0.554, -18.5], [6.374, 2.528, -18.511], [4.976, 7.493, -18.486], [1.471, 3.522, -18.5], [7.073, 5.502, -18.473], [5.686, 10.462, -18.489], [3.57, 1.53, -18.487], [2.168, 6.489, -18.469], [0.068, 8.474, -18.458], [5.924, 4.176, -17.094], [3.834, 6.173, -17.09], [0.326, 2.208, -17.098], [3.12, 3.152, -17.071], [2.441, 0.232, -17.04], [4.551, 9.17, -17.07], [1.701, 8.111, -17.034], [7.347, 10.144, -17.036], [5.218, 1.204, -17.066], [6.607, 7.165, -17.03], [0.998, 5.154, -17.027], [4.227, 4.499, -15.803], [2.895, 9.426, -15.703], [4.911, 7.512, -15.724], [0.814, 0.64, -15.724], [6.351, 2.48, -15.722], [1.462, 3.43, -15.699], [5.676, 10.463, -15.715], [7.023, 5.482, -15.635], [0.052, 8.528, -15.604], [2.22, 6.406, -15.628], [3.528, 1.552, -15.617], [5.793, 4.128, -14.035], [1.865, 8.107, -13.956], [6.454, 7.288, -13.904], [1.807, 1.877, -13.808], [5.467, 1.291, -13.781], [7.588, 10.456, -13.593], [3.858, 10.369, -13.596], [0.679, 4.958, -13.544], [3.26, 5.092, -13.513], [5.735, 2.868, -11.771], [5.93, 8.094, -11.639], [1.95, 8.329, -11.583], [1.908, 2.59, -11.493], [0.089, 4.039, -11.472], [3.729, 4.076, -11.461], [7.701, 9.636, -11.447], [3.987, 9.492, -11.47], [1.916, 6.862, -9.702], [5.775, 1.473, -9.705], [5.803, 6.763, -9.682], [1.963, 1.277, -9.581], [3.817, 5.478, -9.602], [0.042, 5.441, -9.604], [3.952, 10.91, -9.588], [7.649, 10.988, -9.549], [5.79, 8.149, -7.739], [1.926, 8.206, -7.745], [1.95, 2.723, -7.705], [5.779, 2.757, -7.734], [3.881, 9.525, -7.694], [3.851, 4.115, -7.685], [7.689, 9.543, -7.695], [0.023, 4.085, -7.687], [-0.007, 0.007, -5.774], [5.789, 6.809, -5.789], [0.014, 5.456, -5.774], [5.781, 1.38, -5.797], [3.867, 0.001, -5.777], [1.928, 6.835, -5.801], [3.851, 5.467, -5.767], [1.933, 1.356, -5.779], [1.927, 2.725, -3.854], [0.0, 9.538, -3.854], [1.927, 8.175, -3.854], [0.0, 4.088, -3.854], [5.781, 2.725, -3.854], [3.854, 9.538, -3.854], [5.781, 8.175, -3.854], [3.854, 4.088, -3.854], [3.854, 5.45, -1.927], [1.927, 1.362, -1.927], [3.854, 0.0, -1.927], [1.927, 6.812, -1.927], [0.0, 5.45, -1.927], [5.781, 1.362, -1.927], [0.0, 0.0, -1.927], [5.781, 6.812, -1.927], [5.781, 8.175, 0.0], [3.854, 4.088, 0.0], [5.781, 2.725, 0.0], [3.854, 9.538, 0.0], [1.927, 8.175, 0.0], [0.0, 4.088, 0.0], [1.927, 2.725, 0.0], [0.0, 9.538, 0.0], [0.0, 0.0, 1.927], [5.781, 6.812, 1.927], [0.0, 5.45, 1.927], [5.781, 1.362, 1.927], [3.854, 0.0, 1.927], [1.927, 6.812, 1.927], [3.854, 5.45, 1.927], [1.927, 1.362, 1.927], [1.927, 2.725, 3.854], [0.0, 9.538, 3.854], [1.927, 8.175, 3.854], [0.0, 4.088, 3.854], [5.781, 2.725, 3.854], [3.854, 9.538, 3.854], [5.781, 8.175, 3.854], [3.854, 4.088, 3.854], [3.846, 5.454, 5.773], [1.927, 1.349, 5.785], [3.861, 0.001, 5.776], [1.919, 6.828, 5.794], [-0.001, 5.444, 5.779], [5.774, 1.372, 5.801], [-0.011, 0.012, 5.771], [5.783, 6.814, 5.785], [3.822, 4.044, 7.667], [7.698, 4.03, 7.677], [3.88, 9.556, 7.713], [7.697, 9.615, 7.732], [1.912, 8.253, 7.691], [5.812, 8.196, 7.704], [1.914, 2.675, 7.737], [5.756, 2.698, 7.77], [3.797, 5.498, 9.482], [0.051, 5.418, 9.547], [3.849, 10.9, 9.656], [5.781, 6.705, 9.532], [1.889, 6.83, 9.55], [7.665, 10.965, 9.704], [1.948, 1.353, 9.728], [5.745, 1.427, 9.803], [3.913, 4.334, 11.466], [0.242, 4.094, 11.477], [7.523, 9.372, 11.418], [3.712, 9.373, 11.449], [5.628, 8.001, 11.444], [1.751, 8.055, 11.549], [5.865, 3.002, 11.639], [2.199, 2.712, 11.664], [6.978, 9.858, 13.593], [3.759, 5.212, 13.617], [0.438, 4.916, 13.612], [3.778, 9.975, 13.655], [5.731, 7.495, 13.811], [1.615, 7.292, 13.842], [2.846, 2.042, 13.932], [0.113, 1.154, 13.913], [5.727, 3.088, 14.003], [7.483, 7.398, 15.59], [1.977, 5.52, 15.662], [5.427, 9.349, 15.656], [3.996, 3.425, 15.629], [6.13, 1.422, 15.688], [1.218, 2.445, 15.672], [2.618, 8.457, 15.707], [6.81, 4.422, 15.707], [4.745, 6.462, 15.731], [0.557, 10.396, 15.731], [3.33, 0.446, 15.743], [7.089, 9.062, 17.025], [1.478, 7.106, 17.044], [0.788, 4.142, 17.029], [6.396, 6.1, 17.045], [3.577, 5.107, 17.042], [4.984, 11.019, 17.066], [0.091, 1.143, 17.06], [4.278, 8.091, 17.063], [5.678, 3.092, 17.046], [2.875, 2.12, 17.056], [2.194, 10.068, 17.105], [7.544, 7.42, 18.467], [1.932, 5.437, 18.468], [5.441, 9.39, 18.486], [4.032, 3.448, 18.473], [6.137, 1.462, 18.482], [6.84, 4.448, 18.478], [1.235, 2.469, 18.478], [2.638, 8.412, 18.498], [4.74, 6.426, 18.489], [0.53, 10.384, 18.501], [3.336, 0.473, 18.498], [0.778, 4.12, 19.88], [3.578, 5.105, 19.878], [0.074, 1.142, 19.889], [2.876, 2.137, 19.886], [5.677, 3.12, 19.88], [7.084, 9.065, 19.888], [2.176, 10.061, 19.909], [4.98, 11.044, 19.896], [6.383, 6.095, 19.883], [1.469, 7.09, 19.882], [4.278, 8.082, 19.889], [1.235, 2.462, 21.298], [4.035, 3.45, 21.296], [0.533, 10.388, 21.317], [3.336, 0.478, 21.309], [6.139, 1.469, 21.304], [7.539, 7.416, 21.302], [2.632, 8.406, 21.314], [5.44, 9.397, 21.308], [6.839, 4.442, 21.292], [1.932, 5.435, 21.295], [4.736, 6.423, 21.295], [0.776, 4.118, 22.704], [3.576, 5.102, 22.702], [0.08, 1.141, 22.722], [2.879, 2.134, 22.718], [5.678, 3.124, 22.714], [7.084, 9.071, 22.731], [2.173, 10.055, 22.737], [4.98, 11.053, 22.713], [6.38, 6.098, 22.706], [1.473, 7.089, 22.721], [4.277, 8.086, 22.711]]}}], "notes_on_the_results": {"notes": ["the search could add or remove atoms at the chemical potentials given, as if from a reservoir, and the interface energy includes what that gained; had the two crystals been their only source, with pure elements left over, the same cells would give 2.65 J/m², or less if those elements reacted in turn"]}, "run_times": ["structure search with the learned potential PET-MAD, 8 runs (99 to 231 atoms): 538 to 1,675 s each on 16 vCPUs (AMD EPYC).", "r²SCAN relaxation in our DFT code, 2 runs (221 to 222 atoms): 402 to 750 s each on 16 vCPUs (AMD EPYC).", "r²SCAN single point in our DFT code (222 atoms): 936 s on 60 vCPUs (Intel Xeon).", "r²SCAN single point in our DFT code (221 atoms): 205 s on 60 vCPUs (Intel Xeon)."]}